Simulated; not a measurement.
{"formula": "K2LiGaF6", "space_group": "Fm-3m", "property": "point defect", "of": {"defect": "Ga vacancy"}, "method": {"name": "HSE06 supercell at one k-point, with the atoms held where r²SCAN left them after a search in PBEsol, and corrected for its size", "program": "VASP 6.6.1, with our DFT code for the band gap and the permittivities, and pydefect 0.10.1 for the correction", "known_error": "This sort of defect wasn't checked systematically, but donors' levels deeper than 0.1 eV were 0.3 eV from measured ones on average, and anion vacancies' 0.5 eV; it binds localised holes less deeply than our study in r²SCAN, by up to 2 eV in the widest gaps."}, "notes": ["The remaining notes are on the crystal's structure and ground state.", "The gap of a halide in r²SCAN is typically 25 to 35% too narrow, by our tests."], "caution": "Some of these results are doubtful; see the notes after them.", "structure": {"cell": {"a": 7.926}, "sites": [["K", "8c", 0.25, 0.25, 0.25], ["Li", "4a", 0, 0, 0], ["Ga", "4b", 0.5, 0.5, 0.5], ["F", "24e", 0.2604, 0, 0]], "relaxed_in": "r²SCAN", "starting_structure": "a calculated one from the Materials Project"}, "values": {"stable_charges": null, "transition_levels": null}, "ground_state": {"method": "r²SCAN", "program": "our DFT code", "energy_above_hull_meV_per_atom": 0, "magnetic_order": "none"}, "notes_on_the_results": {"notes": ["Charges from +1 to −3 were calculated, in a supercell of 60 atoms whose images lie 9.7 Å apart. There, at one mean-value k-point, away from Γ, VASP relaxed 26 defect structures with PBEsol, and then, with r²SCAN, the best at each charge that the defect held. A relaxation stops, often at its first step in the second functional, once it is predicted to gain under 4 meV more in the first or 8 meV in the second, and that gain is counted. One that runs out of steps may have up to 50 meV left. The size correction (after Kumagai and Oba) uses a static permittivity of 7.3.", "VASP then ran HSE06 on five of the defect's structures and on the perfect cell, with the atoms held. Those are the states that were stable in r²SCAN or might become so, and the hybrid hasn't tested any other charge. The valence-band top is the perfect cell's highest level, moved by r²SCAN's step from its k-point to the true top, and the gap of 9.0 eV is HSE06's by our DFT code.", "Its levels in HSE06 aren't settled, since not every run finished soundly.", "Counting from the valence-band top, the study from r²SCAN's energies, in the same gap, has (+1/0) at 1.89 eV; (0/−2) unsettled at 2.20 eV; (−2/−3) at 5.17 eV. That study's energy at a charge of −2 isn't plain r²SCAN's, whose self-interaction tends to spread a carrier. The trapped hole's energy is taken from its orbital, as calculated in the same structure without that carrier.", "These further numbers aren't settled. By HSE06's own states, at +1, 0, −2 and −3, (+1/0) lies 2.09 eV above the valence-band top, (0/−2) lies 2.59 eV above the valence-band top and (−2/−3) lies 3.68 eV above the valence-band top."]}, "run_times": {"this_property": ["Our DFT code, r²SCAN single point (10 atoms, 4×4×4 k-mesh): 4 s on 4 vCPUs (Intel Xeon 6975P-C).", "Our DFT code, HSE06 single point (10 atoms, 4×4×4 k-mesh): 14 s on 16 vCPUs (Intel Xeon).", "Our DFT code, r²SCAN single point with band energies (10 atoms, 5×5×5 k-mesh, bands at 4 k-points): 8 s on 4 vCPUs (Intel Xeon).", "Our DFT code, r²SCAN DFPT Γ-point phonons, permittivity and Born charges with their ground state (10 atoms, 4×4×4 k-mesh, further k-points of its own for the field's response): 56 s on 4 vCPUs (Intel Xeon).", "pydefect, finite-size charge corrections, 32 runs: 2 to 3 s each on 4 vCPUs, summing to 76 s.", "Its runs, timed or not, include those on the perfect crystal, and the semilocal search for the defect's structures."]}}